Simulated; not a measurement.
{"material": "amorphous SiO₂/largely crystalline HfO₂ with an oxide layer of 75% V and 25% Lu", "family": "dipole layers between amorphous silica and largely crystalline hafnia", "design": {"dopant": "Lu", "codopant": "V", "share": 75}, "added_cations_1e14_per_cm2": {"Lu": 1.81, "V": 5.44}, "method": "Learned potentials made this structure. NEP89 quenched the two films, and PET-MAD relaxed them, and then, with every mass set to 25 u, melted the middle of the stack at 5000 K, held it at 3200 K for 4.5 ps, cooled it to 1400 K in 9 ps and then to 100 K, and relaxed it. r²SCAN at 500 eV (PAW, Γ point, dipole correction) then relaxed it for up to 12 steps, towards 0.12 eV/Å. Atoms tagged 0 stayed where the potentials put them, and those tagged 2 moved as one body. The undoped stacks' and crystalline oxides' values were calculated beforehand in the DFT code, with the same PAW files. A threshold shift is the vacuum step of a blank, which is the same stack with a layer of HfO₂, less this stack's.", "check_against_measurements": "This method missed its check: for six elements, differences between mean shifts were 0.32 V off, where 0.25 was allowed and predicting no change gives 0.44. That supports a large change's direction, and not its size. The other quantities are unchecked. No measured shift was compared for Lu. No measured shift was compared for V.", "limits": "There is no silicon channel, gate metal or fixed charge, and the layer was put at the interface by hand. The potentials have no explicit long-range electrostatics. PET-MAD's energies favour large dipoles more than r²SCAN's do, so it probably exaggerates differences between layers. The slab's free faces can set its gap. The melt's height is fixed by an assumed volume for each oxide, which the added thickness mostly repeats.", "note": "This is one small glass. Its step scatters from glass to glass by 0.6 to 1.2 V, depending on the layer, so only the mean of many is a prediction. A state's shares are as the DFT code divides it among the atoms, and another division would give other shares.", "zero_of_the_shifts": "The blank only adds HfO₂ to HfO₂, which should shift nothing, yet its vacuum step lies 0.26 ± 0.05 V from that of the stack with no layer, for an unknown cause. So the zero of these shifts is unsure by about that much, and those from the blank were mostly more negative than the measured ones. This layer's mean shift is negative from the blank and positive from the stack with no layer, so the calculation doesn't show which way it moves a threshold.", "threshold_shift_of_all_cells_V": {"mean": -0.112, "standard_error": 0.066, "cells": 127, "mean_from_the_stack_with_no_layer": 0.15}, "left_out_of_the_mean_because": "the gap was under 0.2 eV", "r2SCAN": {"vacuum_step_hafnia_less_silica_eV": 0.598, "slab_gap_eV": 0.021, "highest_filled_state_shares": {"O": 0.94, "Si": 0.0, "Hf": 0.04, "V": 0.01, "Lu": 0.0}, "lowest_empty_state_shares": {"O": 0.23, "Si": 0.02, "Hf": 0.0, "V": 0.75, "Lu": 0.0}, "threshold_shift_V": -2.459, "largest_force_left_eV_per_angstrom": 0.092, "dopants": {"Lu": {"effective_coordination_number": 3.75, "oxygen_bond_angstrom": 2.115, "share_of_its_oxygens_on_Si": 0.78, "share_of_its_oxygens_on_Hf": 0.0}, "V": {"effective_coordination_number": 3.76, "oxygen_bond_angstrom": 1.729, "share_of_its_oxygens_on_Si": 0.22, "share_of_its_oxygens_on_Hf": 0.57}}, "Si_O_Si_bridges": 43, "oxygens_on_one_Si": 10, "O_O_bonds": 0}, "structure_from_the_learned_potentials": {"cell_angstrom": [10.5, 10.5, 30.0], "elements": "O O O O Si O Si O O O O O Si O O Si Si Si O Si Si O O O Si O Si O O Si O O O Si O O O O O Si Si O O Si O O O O O Si Si O O O O O O Si Si O Si O O O Si Si O O Si O O Si O Hf Hf O O O O O O O O O O O O Hf O O Hf Hf O O O Hf Hf O O Hf O Hf Hf O Hf Hf Hf Hf O O Hf O Hf O O O O O O O O O O Hf O O O O Hf Hf Hf Hf O O O O Hf O Hf O O Hf O O O O O O V O O V O Lu V O O O O O V O O V O O Lu O V O", "tags": "01001111001000010100011011110001001000001110110010001011111100011010110121211222221112211222122211121112112111222212111121112122211212222221211111111111111111111111111111", "positions_angstrom": [[7.958, 3.794, 7.762], [6.032, 8.521, 10.212], [5.118, 6.359, 5.462], [9.864, 5.05, 6.212], [2.962, 9.572, 9.685], [1.122, 2.828, 10.096], [3.588, 4.07, 10.826], [7.645, 10.296, 12.221], [9.252, 0.925, 7.914], [0.346, 1.408, 5.781], [4.997, 4.528, 11.45], [6.62, 9.999, 7.776], [1.799, 3.466, 8.725], [5.679, 4.941, 7.551], [5.818, 0.955, 5.603], [10.375, 6.635, 11.957], [1.825, 1.175, 6.458], [7.675, 6.4, 11.927], [1.164, 7.209, 6.669], [4.845, 2.131, 6.154], [5.746, 4.946, 5.918], [6.583, 3.582, 9.79], [6.502, 2.314, 11.973], [1.703, 10.051, 6.464], [2.006, 1.767, 11.008], [7.51, 4.778, 12.033], [5.118, 7.137, 13.811], [8.962, 6.994, 12.705], [5.318, 7.782, 7.792], [0.31, 5.913, 7.243], [3.46, 8.271, 6.117], [3.414, 2.514, 11.288], [8.858, 8.914, 8.943], [5.643, 9.071, 8.725], [3.769, 6.407, 13.303], [2.117, 8.838, 8.543], [7.311, 4.863, 5.454], [4.976, 3.59, 5.402], [1.847, 2.175, 7.746], [2.095, 8.552, 6.944], [9.242, 7.45, 9.519], [10.14, 9.737, 12.941], [7.35, 0.717, 9.85], [9.296, 1.217, 6.284], [2.037, 6.076, 16.01], [3.287, 3.983, 9.224], [4.357, 10.012, 9.043], [9.771, 6.56, 8.269], [7.987, 6.747, 10.336], [6.4, 3.652, 8.235], [5.002, 7.804, 6.192], [8.697, 2.614, 5.708], [10.457, 7.57, 10.609], [8.28, 0.032, 5.735], [9.744, 0.216, 10.538], [9.146, 1.829, 12.507], [2.539, 5.127, 11.439], [8.777, 0.06, 9.244], [6.742, 0.838, 11.368], [1.271, 7.095, 12.764], [6.719, 10.214, 6.139], [3.318, 1.574, 5.88], [5.481, 2.404, 7.664], [1.352, 1.446, 12.42], [9.242, 0.282, 12.148], [8.514, 4.124, 6.266], [2.136, 0.31, 10.295], [6.064, 8.851, 5.514], [6.436, 3.794, 11.36], [6.281, 7.0, 12.591], [1.253, 4.799, 7.976], [2.346, 5.816, 12.901], [6.371, 2.447, 22.774], [8.903, 9.461, 20.527], [7.836, 2.445, 24.167], [7.058, 9.581, 18.887], [5.116, 6.149, 18.516], [1.118, 5.947, 22.778], [1.118, 9.452, 22.774], [1.121, 2.45, 22.784], [9.094, 9.46, 22.576], [3.882, 7.701, 24.533], [8.135, 10.056, 16.266], [10.362, 5.074, 11.705], [8.096, 6.22, 15.13], [6.688, 4.193, 24.596], [3.845, 9.462, 22.578], [6.36, 0.907, 19.464], [7.408, 4.687, 17.109], [3.88, 4.199, 24.544], [5.258, 7.696, 23.068], [7.841, 5.944, 24.166], [4.844, 8.731, 13.408], [1.443, 7.7, 24.586], [9.096, 2.448, 22.585], [5.252, 0.698, 23.066], [6.171, 4.259, 18.727], [10.246, 5.493, 16.594], [5.091, 0.988, 20.916], [0.002, 0.7, 23.069], [7.847, 0.726, 20.772], [3.433, 2.441, 17.161], [0.997, 7.114, 17.657], [6.694, 7.695, 24.592], [9.128, 6.131, 20.48], [9.163, 2.394, 20.372], [7.841, 9.449, 24.163], [3.62, 2.552, 20.46], [10.38, 0.647, 20.89], [1.624, 8.919, 18.827], [2.59, 5.947, 24.163], [6.368, 9.447, 22.778], [2.589, 2.449, 24.171], [9.128, 4.199, 24.54], [9.861, 4.227, 20.895], [1.436, 0.697, 24.595], [2.427, 9.914, 14.482], [5.263, 6.786, 15.341], [2.636, 6.264, 18.528], [4.958, 2.342, 18.637], [9.128, 0.697, 24.541], [10.212, 7.847, 21.015], [2.568, 4.218, 20.679], [3.593, 5.907, 20.402], [6.685, 0.698, 24.592], [3.192, 8.408, 16.636], [3.878, 0.7, 24.54], [1.44, 4.201, 24.598], [0.006, 7.7, 23.064], [0.943, 0.597, 18.989], [6.262, 7.668, 19.368], [0.004, 4.197, 23.072], [4.135, 0.75, 16.277], [9.095, 5.95, 22.58], [9.132, 7.701, 24.534], [3.848, 5.945, 22.58], [2.589, 9.452, 24.162], [3.845, 2.452, 22.586], [5.253, 4.194, 23.071], [1.676, 0.321, 16.982], [6.369, 5.943, 22.781], [3.91, 6.203, 16.818], [5.184, 7.248, 20.951], [4.356, 4.229, 16.932], [3.325, 8.764, 11.092], [7.348, 5.571, 19.667], [2.408, 2.172, 18.81], [1.76, 3.315, 16.306], [2.904, 9.091, 20.035], [2.591, 7.659, 20.89], [10.127, 3.75, 14.78], [5.099, 8.982, 11.693], [7.417, 2.706, 19.287], [0.033, 3.292, 12.782], [8.411, 5.983, 16.651], [2.5, 0.278, 20.41], [7.678, 7.458, 17.523], [9.666, 9.856, 18.656], [5.217, 0.195, 11.535], [10.088, 8.264, 16.611], [0.881, 4.538, 15.567], [1.739, 4.646, 13.827], [10.205, 2.098, 18.768], [8.712, 9.035, 17.319], [10.126, 6.442, 18.819], [7.783, 7.81, 20.64], [1.609, 9.646, 12.655], [4.402, 9.008, 19.23], [2.894, 10.008, 16.111], [5.065, 4.158, 20.591]]}, "structure_after_r2SCAN": {"cell_angstrom": [10.5, 10.5, 30.0], "elements": "O O O O Si O Si O O O O O Si O O Si Si Si O Si Si O O O Si O Si O O Si O O O Si O O O O O Si Si O O Si O O O O O Si Si O O O O O O Si Si O Si O O O Si Si O O Si O O Si O Hf Hf O O O O O O O O O O O O Hf O O Hf Hf O O O Hf Hf O O Hf O Hf Hf O Hf Hf Hf Hf O O Hf O Hf O O O O O O O O O O Hf O O O O Hf Hf Hf Hf O O O O Hf O Hf O O Hf O O O O O O V O O V O Lu V O O O O O V O O V O O Lu O V O", "tags": "01001111001000010100011011110001001000001110110010001011111100011010110121211222221112211222122211121112112111222212111121112122211212222221211111111111111111111111111111", "positions_angstrom": [[7.958, 3.794, 7.762], [6.026, 8.546, 10.226], [5.118, 6.359, 5.462], [9.864, 5.05, 6.212], [2.928, 9.652, 9.662], [1.097, 2.875, 10.096], [3.581, 4.13, 10.84], [7.718, 10.356, 12.237], [9.252, 0.925, 7.914], [0.346, 1.408, 5.781], [5.01, 4.524, 11.473], [6.62, 9.999, 7.776], [1.799, 3.466, 8.725], [5.679, 4.941, 7.551], [5.818, 0.955, 5.603], [10.409, 6.618, 12.03], [1.825, 1.175, 6.458], [7.704, 6.409, 11.858], [1.164, 7.209, 6.669], [4.845, 2.131, 6.154], [5.746, 4.946, 5.918], [6.557, 3.578, 9.787], [6.575, 2.341, 11.985], [1.703, 10.051, 6.464], [1.982, 1.79, 10.983], [7.548, 4.796, 11.983], [5.268, 7.185, 13.746], [8.958, 7.027, 12.654], [5.318, 7.782, 7.792], [0.31, 5.913, 7.243], [3.46, 8.271, 6.117], [3.335, 2.609, 11.358], [8.858, 8.914, 8.943], [5.643, 9.071, 8.725], [3.824, 6.64, 13.278], [2.117, 8.838, 8.543], [7.311, 4.863, 5.454], [4.976, 3.59, 5.402], [1.847, 2.175, 7.746], [2.095, 8.552, 6.944], [9.27, 7.448, 9.523], [10.175, 9.734, 12.994], [7.392, 0.732, 9.85], [9.296, 1.217, 6.284], [2.724, 5.974, 16.115], [3.286, 3.987, 9.236], [4.357, 10.012, 9.043], [9.771, 6.56, 8.269], [7.988, 6.75, 10.275], [6.4, 3.652, 8.235], [5.002, 7.804, 6.192], [8.697, 2.614, 5.708], [10.487, 7.463, 10.614], [8.28, 0.032, 5.735], [9.781, 0.227, 10.56], [9.276, 1.852, 12.598], [2.621, 5.298, 11.405], [8.815, 0.064, 9.264], [6.818, 0.874, 11.377], [1.302, 7.139, 12.818], [6.719, 10.214, 6.139], [3.318, 1.574, 5.88], [5.481, 2.404, 7.664], [1.409, 1.337, 12.395], [9.326, 0.312, 12.193], [8.514, 4.124, 6.266], [2.166, 0.487, 10.049], [6.064, 8.851, 5.514], [6.453, 3.809, 11.358], [6.312, 7.005, 12.472], [1.253, 4.799, 7.976], [2.452, 5.912, 12.907], [7.183, 2.431, 22.856], [9.674, 9.431, 20.613], [8.648, 2.428, 24.249], [7.922, 9.522, 18.98], [5.916, 6.146, 18.512], [1.93, 5.931, 22.86], [1.93, 9.436, 22.856], [1.933, 2.434, 22.866], [9.906, 9.444, 22.659], [4.694, 7.685, 24.615], [8.956, 10.077, 16.387], [10.46, 5.039, 11.964], [8.997, 6.16, 15.192], [7.5, 4.177, 24.678], [4.657, 9.445, 22.66], [7.147, 0.857, 19.537], [8.108, 4.656, 17.104], [4.692, 4.183, 24.626], [6.07, 7.679, 23.15], [8.652, 5.928, 24.248], [5.043, 8.823, 13.364], [2.255, 7.684, 24.668], [9.908, 2.432, 22.667], [6.064, 0.681, 23.148], [6.948, 4.219, 18.778], [10.98, 5.369, 16.825], [5.906, 0.99, 20.999], [0.814, 0.684, 23.151], [8.631, 0.699, 20.844], [4.178, 2.326, 17.246], [1.792, 7.152, 17.737], [7.505, 7.679, 24.674], [9.911, 6.1, 20.559], [9.921, 2.381, 20.462], [8.652, 9.433, 24.245], [4.415, 2.522, 20.544], [11.162, 0.632, 20.978], [2.462, 8.931, 18.933], [3.402, 5.931, 24.245], [7.18, 9.43, 22.86], [3.401, 2.432, 24.254], [9.94, 4.183, 24.622], [10.642, 4.214, 20.957], [2.248, 0.681, 24.678], [2.734, 9.928, 14.571], [5.628, 6.739, 15.202], [3.406, 6.247, 18.618], [5.735, 2.236, 18.662], [9.939, 0.681, 24.624], [11.013, 7.827, 21.1], [3.366, 4.192, 20.802], [4.373, 5.876, 20.503], [7.497, 0.681, 24.674], [3.727, 8.418, 16.661], [4.69, 0.684, 24.622], [2.252, 4.185, 24.68], [0.817, 7.684, 23.146], [1.711, 0.604, 19.134], [7.082, 7.618, 19.431], [0.816, 4.181, 23.154], [4.769, 0.661, 16.201], [9.907, 5.934, 22.662], [9.944, 7.685, 24.616], [4.66, 5.929, 22.662], [3.401, 9.436, 24.244], [4.657, 2.436, 22.668], [6.064, 4.178, 23.154], [2.379, 0.393, 17.108], [7.181, 5.927, 22.863], [4.606, 6.062, 16.909], [5.989, 7.2, 21.005], [5.085, 4.139, 17.031], [3.264, 8.924, 11.135], [8.154, 5.559, 19.664], [3.171, 2.175, 18.913], [2.566, 3.271, 16.337], [3.747, 9.106, 20.128], [3.427, 7.672, 20.982], [10.736, 3.522, 15.103], [5.067, 9.065, 11.654], [8.174, 2.687, 19.376], [0.209, 3.248, 13.051], [9.175, 5.929, 16.742], [3.318, 0.284, 20.516], [8.473, 7.44, 17.546], [10.498, 9.79, 18.746], [5.275, 0.254, 11.491], [10.903, 8.258, 16.626], [1.53, 4.437, 15.721], [2.028, 4.697, 13.863], [10.959, 2.08, 18.86], [9.536, 9.012, 17.398], [10.882, 6.573, 18.908], [8.571, 7.763, 20.757], [1.67, 9.589, 12.896], [5.261, 9.053, 19.331], [3.45, 10.008, 16.134], [5.841, 4.147, 20.598]]}, "run_times": ["melt and quench of 2 cells with the learned potential PET-MAD, 64 runs (170 atoms): 2,165 to 5,495 s each on 4 vCPUs (AMD EPYC, Intel Xeon).", "r²SCAN relaxation, 128 runs (170 atoms): 115 to 897 s each on 16 vCPUs (AMD EPYC, Intel Xeon).", "HSE06 single point, 4 runs (170 atoms): 672 to 1,406 s each on 16 vCPUs (AMD EPYC, Intel Xeon)."]}